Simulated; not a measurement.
{"title": "On LaF₃(0001), one La atom takes 2 CO", "sort": "ligand addition", "process": "A model of a step in thermal atomic layer etching. Materials and reagents are varied systematically, so this pair needn't be a known or workable etch.", "surface": "LaF₃(0001). The reacting atom is one of the top La atoms, chosen for its low coordination. It starts with 9 F as neighbours, of which no F is terminal.", "notation": "Each energy is that of its equation's right side less the left, so it's negative where energy is released. What isn't in square brackets is a gas.", "series": [{"series": "On fluorides and fluorinated surfaces, a metal atom takes 2 CO", "what_changes": "the surface", "here": "LaF₃(0001)"}, {"series": "On LaF₃(0001), one La atom takes 2 of a neutral base", "what_changes": "the ligand", "here": "CO"}, {"series": "On LaF₃(0001), one La atom takes one CO after another", "what_changes": "their number", "here": 2}], "method": {"slab": "The slab was cut from the crystal, at r²SCAN+rVV10's lattice, as a stoichiometric and nonpolar one whose ending the learned potential PET-MAD chose. Both its sides were relaxed in r²SCAN+rVV10 before its lowest atoms were held. For this record DFT relaxed all but the 24 held atoms of the slab's 108 (La₂₇F₈₁), in a periodic cell of 12.39 by 12.39 Å at 60° (1.33 nm²) that is 30 Å high.", "dft": "Plane-wave PAW DFT in our DFT code, with a cutoff of 570 eV (around which the plane waves fade out), the Γ point alone, Gaussian smearing of 0.02 eV and a dipole correction. Each gas is one molecule in a box, at the same cutoff. Structures were converged on r²SCAN+rVV10's own forces, to 0.03 eV/Å unless a doubt says otherwise, by our optimiser, in which a learned potential only chooses the next point. Each energy is then a single point with a search for lower electronic states, magnetic ones included. The values in HSE06-D3(BJ), rev-vdW-DF2, RPBE and ωB97M-V are such single points on r²SCAN+rVV10's structures, and not those methods' own minima or saddles. RPBE has no dispersion term, so can put a state that dispersion binds, as it does a large adsorbed molecule, far too high.", "search": "Each changed surface was searched with the potential PET-MAD-S 1.6, learned from r²SCAN without spin, with D3(BJ) added, in 144 to 480 relaxations from random starts, short hot dynamics, ligands placed anew and hops of anions. Only forms in which every ligand is whole and bonded to the reacting atom, and no other metal atom has moved by over 1.6 Å, were counted. Those counts include a deeper search, from new starts and with more moves of anions, for the surface with 2 CO on its La atom and the surface without its La atom and 3 F. The vacancy was also searched without the limit on moves, which gained 0.1 eV at most. Molecules' shapes and spins were searched with the learned potential OrbMol-v2. DFT relaxed the lowest one or few of each, and its own lowest is given. A lower form may exist.", "crystal": "The bulk crystal is LaF₃ in the space group P-3c1, relaxed in r²SCAN+rVV10, with a 4×4×3 mesh of k-points."}, "known_errors": ["This sort of step hasn't been checked against measurements on surfaces.", "A search with twice the effort and another seed led DFT to a form of one of the changed surfaces over 0.1 eV lower in 11 of 46 repeated cases (by up to 1.33 eV). Those repeats were made without any deeper search. On halides, slabs with 1.5 to 2.1 times the atoms changed 12 cases' energies by 0.076 eV on average (2.1% of their mean size), and by at most 0.22. VASP, on the same structures and where it found the same total moments, changed 26 cases' energies by 0.035 eV on average (1.3% of their mean size), and by at most 0.18. A finer k-mesh changed 24 cases' energies by 0.007 eV on average (0.2% of their mean size), and by at most 0.08.", "With two or more ligands on the atom, one search alone can miss a far lower form. ", "Molecules and crystals passed our check of the changes between like cases, against measured or tabulated enthalpies, which include the vibrations that these energies lack. r²SCAN+rVV10's mean errors, with their shares of the enthalpies' mean size, were 0.17 eV (5%) for 19 sublimations of halides, 0.10 eV (9%) for 13 gaseous dimers and adducts, 0.31 eV (33%) for 9 gas reactions that each exchange two to four F for Cl (half of it from InF₃ alone) and 0.33 eV (35%) for 4 reactions that form gaseous acetylacetonates. In the first two groups its values mostly lie above the enthalpies. On r²SCAN+rVV10's structures the four shares were 4, 8, 50 and 52% in HSE06-D3(BJ); 11, 10, 39 and 46% in rev-vdW-DF2; 43, 42, 41 and 53% in RPBE; 4, 5, 35 and 24% in ωB97M-V.", "Energies are electronic ones, extrapolated to no smearing, with no zero-point, thermal or entropy terms and no spin–orbit coupling. They hold for this slab and coverage, and the slab's size wasn't varied for this case.", "These are differences between minima. No barrier was calculated, nor any decomposition of the ligands, and each gas is the one written molecule, though some would condense or form larger ones."], "values": [{"quantity": "energy to take up the last ligand", "definition": "[the surface with 1 CO on its La atom] + CO → [the surface with 2 CO on its La atom]", "eV": {"r²SCAN+rVV10": 2.35, "HSE06-D3(BJ)": 2.64, "rev-vdW-DF2": 2.39, "RPBE": 3.31, "ωB97M-V": 2.58}, "agreement": "The 4 methods with dispersion agree on the sign, and span 0.29 eV, or 12% of r²SCAN+rVV10's value. RPBE, without dispersion, has the same sign as r²SCAN+rVV10."}, {"quantity": "energy for the atom to leave with its ligands", "definition": "[the surface with 2 CO on its La atom] → [the surface without its La atom and 3 F] + LaF₃(CO)₂", "eV": {"r²SCAN+rVV10": 3.67, "HSE06-D3(BJ)": 2.97, "rev-vdW-DF2": 2.64, "RPBE": -0.62, "ωB97M-V": 3.66}, "agreement": "The 4 methods with dispersion agree on the sign, and span 1.03 eV, or 28% of r²SCAN+rVV10's value. RPBE, without dispersion, has the opposite sign to r²SCAN+rVV10."}, {"quantity": "energy for the atom to leave as its plain halide", "definition": "[the starting surface] → [the surface without its La atom and 3 F] + LaF₃", "eV": {"r²SCAN+rVV10": 6.3, "HSE06-D3(BJ)": 5.88, "rev-vdW-DF2": 5.32, "RPBE": 3.04, "ωB97M-V": 6.5}, "agreement": "The 4 methods with dispersion agree on the sign, and span 1.18 eV, or 19% of r²SCAN+rVV10's value. RPBE, without dispersion, has the same sign as r²SCAN+rVV10."}, {"quantity": "energy of the whole removal from this site", "definition": "[the starting surface] + 2 CO → [the surface without its La atom and 3 F] + LaF₃(CO)₂", "eV": {"r²SCAN+rVV10": 5.66, "HSE06-D3(BJ)": 5.25, "rev-vdW-DF2": 4.72, "RPBE": 2.67, "ωB97M-V": 5.88}, "agreement": "The 4 methods with dispersion agree on the sign, and span 1.16 eV, or 20% of r²SCAN+rVV10's value. RPBE, without dispersion, has the same sign as r²SCAN+rVV10."}, {"quantity": "energy of the whole removal from the bulk crystal", "definition": "[one La atom's share of the bulk crystal] + 2 CO → LaF₃(CO)₂", "eV": {"r²SCAN+rVV10": 3.92, "HSE06-D3(BJ)": 3.79, "rev-vdW-DF2": 3.33, "RPBE": 2.01, "ωB97M-V": 4.12}, "agreement": "The 4 methods with dispersion agree on the sign, and span 0.79 eV, or 20% of r²SCAN+rVV10's value. RPBE, without dispersion, has the same sign as r²SCAN+rVV10."}], "notes": ["In the search for the surface with 2 CO on its La atom, the learned potential met a form 2.81 eV below its own lowest, in which a ligand was no longer bonded to the reacting atom, and which DFT didn't calculate. That form was passed over, so the state may be metastable.", "With 2 CO, 1 CO lies under the surface, and no way there was calculated. So that state's energy isn't that of binding on top.", "With 2 CO, a CO is bound side-on, by its O too.", "In r²SCAN+rVV10 the last CO's uptake costs energy. Only forms that hold it on this La atom were counted, so that state may be a forced one, whose energy includes the cost of opening the site, or a lower form was missed. The bonds that tie the atom to the surface fall from 9 to 7."], "states": {"about": "All of these are r²SCAN+rVV10's, unless a key names another method. An atom's number is its place in the cell, and a bonded neighbour is any atom within about 1.3 times the sum of the covalent radii. A slab's gap and edges are those of the whole thin slab at its k-points, surface states and underside included, so they aren't the material's own. Where a molecule has no bound empty level, its LUMO is a state of its box. The dipole is the whole cell's, and is positive where its positive end is on top. Numbers differ from state to state. Positions are those of the reacting atom, its ligands and their bonded neighbours, or of the atoms around a vacancy, with the vacuum along +z.", "each": [{"state": "the starting surface", "formula": "La₂₇F₈₁", "bonded_neighbours_Å": {"La27": "9 F at 2.37 to 2.97"}, "bonds_that_tie_it_to_the_surface_Å": {"La27": [2.37, 2.41, 2.42, 2.43, 2.48, 2.49, 2.51, 2.59, 2.97]}, "bader_charges_e": {"La27": 2.39}, "gap_eV": {"r²SCAN+rVV10": 6.93, "HSE06-D3(BJ)": 9.03}, "band_edges_from_the_vacuum_eV": {"r²SCAN+rVV10": {"highest_filled": -8.97, "lowest_empty": -2.04}, "HSE06-D3(BJ)": {"highest_filled": -10.04, "lowest_empty": -1.01}}, "dipole_e_Å": 0.01, "positions_Å": "La27 4.07 2.27 14.47; F65 6.55 1.16 13.26; F75 4.26 2.13 12.07; F83 3.93 4.47 13.26; F84 1.91 1.52 13.26; F85 4.13 0.00 13.67; F86 2.06 3.58 15.10; F87 6.19 3.58 14.66; F98 5.65 0.96 15.67; F99 2.54 0.83 15.67"}, {"state": "the surface with 1 CO on its La atom", "formula": "La₂₇COF₈₁", "other_starts_relaxed_by_dft_lie_higher_by_eV": [0.0], "bonded_neighbours_Å": {"La27": "9 F at 2.39 to 2.92, C109 2.95"}, "bonds_that_tie_it_to_the_surface_Å": {"La27": [2.39, 2.41, 2.43, 2.44, 2.49, 2.5, 2.53, 2.63, 2.92]}, "ligands'_bonds_to_metal_atoms_Å": ["CO: C109–La27 2.95"], "rise_from_its_starting_place_Å": 0.02, "bader_charges_e": {"La27": 2.38, "C109": 1.21, "sum over the ligands": 0.02}, "gap_eV": {"r²SCAN+rVV10": 6.48, "HSE06-D3(BJ)": 8.19}, "dipole_e_Å": 0.08}, {"state": "the surface with 2 CO on its La atom", "formula": "La₂₇C₂O₂F₈₁", "other_starts_relaxed_by_dft_lie_higher_by_eV": [0.0, 0.0, 0.18], "bonded_neighbours_Å": {"La27": "F98 2.36, F99 2.36, F86 2.38, F85 2.40, F84 2.43, F83 2.72, F75 2.72, C111 2.57, C109 2.95"}, "bonds_that_tie_it_to_the_surface_Å": {"La27": [2.36, 2.36, 2.38, 2.4, 2.43, 2.72, 2.72]}, "ligands'_bonds_to_metal_atoms_Å": ["CO: C109–La27 2.95", "CO: C111–La19 3.07, C111–La27 2.57, O112–La13 2.86"], "rise_from_its_starting_place_Å": 0.31, "bader_charges_e": {"La27": 2.34, "C109": 1.2, "C111": 1.19, "sum over the ligands": -0.06}, "gap_eV": {"r²SCAN+rVV10": 5.51, "HSE06-D3(BJ)": 7.05}, "band_edges_from_the_vacuum_eV": {"r²SCAN+rVV10": {"highest_filled": -8.47, "lowest_empty": -2.96}, "HSE06-D3(BJ)": {"highest_filled": -9.43, "lowest_empty": -2.38}}, "dipole_e_Å": 0.15, "positions_Å": "La13 8.31 4.78 10.84; La19 8.55 2.54 14.62; La27 3.84 2.12 14.78; F75 4.26 2.02 12.09; F83 3.75 4.42 13.35; F84 1.94 1.47 13.41; F85 4.12 -0.08 13.85; F86 1.97 3.48 15.35; F98 5.66 0.94 15.72; F99 2.45 0.58 15.91; C109 4.52 3.23 17.42; O110 4.92 3.69 18.36; C111 5.77 3.15 13.44; O112 6.45 3.72 12.73"}, {"state": "CO", "formula": "CO", "bader_charges_e": {"C1": 1.21}}, {"state": "the surface without its La atom and 3 F", "formula": "La₂₆F₇₈", "other_starts_relaxed_by_dft_lie_higher_by_eV": [0.05, 0.15], "bonded_neighbours_Å": {"F82": "La15 2.37, La26 2.47, La14 2.67", "F73": "La25 2.37, La26 2.58, La24 2.66", "F81": "La5 2.45, La24 2.46, La22 2.61", "F94": "La7 2.43, La19 2.55, La25 2.61", "F84": "La19 2.33, La22 2.37", "F83": "La7 2.31, La14 2.42", "F95": "La14 2.32, La15 2.37", "La15": "8 F at 2.37 to 2.96"}, "gap_eV": {"r²SCAN+rVV10": 6.39, "HSE06-D3(BJ)": 8.53}, "dipole_e_Å": 0.2, "positions_Å": "La15 0.14 2.26 14.46; F73 4.30 2.24 11.92; F81 4.04 4.77 13.41; F82 2.01 1.29 13.35; F83 4.10 -0.75 15.29; F84 -5.83 3.83 15.07; F94 6.53 1.07 13.49; F95 1.17 0.60 15.81"}, {"state": "LaF₃(CO)₂", "formula": "LaC₂O₂F₃", "bonded_neighbours_Å": {"La1": "F4 2.12, F2 2.12, F3 2.14, C7 2.95, C5 3.02"}, "bader_charges_e": {"La1": 2.23, "F2": -0.76, "F3": -0.76, "F4": -0.76, "C5": 1.18, "C7": 1.2}, "homo_lumo_gap_eV": {"r²SCAN+rVV10": 5.06, "HSE06-D3(BJ)": 6.59}, "positions_Å": "La1 10.09 7.74 9.23; F2 11.02 9.57 8.68; F3 8.75 6.87 7.80; F4 11.19 6.39 10.46; C5 7.17 7.97 9.96; O6 6.06 7.86 9.88; C7 11.99 6.71 7.21; O8 12.69 6.31 6.42"}, {"state": "LaF₃", "formula": "LaF₃", "bonded_neighbours_Å": {"La1": "F2 2.10, F3 2.10, F4 2.10"}, "bader_charges_e": {"La1": 2.24, "F4": -0.75}}]}, "run_times": ["r²SCAN+rVV10 relaxation in our DFT code, with the learned potential PET-MAD choosing the steps, 13 runs (104 to 112 atoms): 36 to 245 s each on 16 vCPUs (AMD EPYC, Intel Xeon).", "r²SCAN+rVV10 single point in our DFT code, with a search for lower electronic states, 13 runs (104 to 112 atoms): 54 to 131 s each on 16 vCPUs (AMD EPYC, Intel Xeon).", "search for low forms with the learned potential PET-MAD and D3(BJ), 7 runs (104 to 112 atoms): 1,082 to 3,701 s each on 16 vCPUs (AMD EPYC, Intel Xeon).", "search for low forms with the learned potential PET-MAD and D3(BJ) (108 atoms): 1,878 s on 32 vCPUs (AMD EPYC).", "rev-vdW-DF2 single point in our DFT code, with a search for lower electronic states, 5 runs (104 to 112 atoms): 42 to 80 s each on 16 vCPUs (AMD EPYC, Intel Xeon).", "RPBE single point in our DFT code, with a search for lower electronic states, 5 runs (104 to 112 atoms): 34 to 90 s each on 16 vCPUs (AMD EPYC, Intel Xeon).", "HSE06-D3(BJ) single point in our DFT code, with a search for lower electronic states, 2 runs (104 to 108 atoms): 15 to 16 s each on one H100.", "ωB97M-V single point in our DFT code, with a search for lower electronic states, 3 runs (104 to 108 atoms): 33 to 36 s each on one H200.", "HSE06-D3(BJ) single point in our DFT code, with a search for lower electronic states, 2 runs (110 to 112 atoms): 285 to 452 s each on 16 vCPUs (AMD EPYC).", "ωB97M-V single point in our DFT code, with a search for lower electronic states, 2 runs (110 to 112 atoms): 840 to 1,549 s each on 16 vCPUs (AMD EPYC).", "search for a molecule's low forms with the learned potential OrbMol-v2, 3 runs (3 to 8 atoms): 7 to 23 s each on 8 vCPUs (AMD EPYC).", "r²SCAN+rVV10 relaxation of a molecule in our DFT code, with the learned potential OrbMol-v2 choosing the steps, 3 runs (2 to 8 atoms): 11 to 45 s each on 16 vCPUs (AMD EPYC, Intel Xeon).", "r²SCAN+rVV10 single point of a molecule in our DFT code, with a search for lower electronic states, 3 runs (2 to 8 atoms): 30 to 152 s each on 8 vCPUs (AMD EPYC, Intel Xeon).", "rev-vdW-DF2 single point of a molecule in our DFT code, with a search for lower electronic states, 3 runs (2 to 8 atoms): 18 to 120 s each on 8 vCPUs (AMD EPYC, Intel Xeon).", "RPBE single point of a molecule in our DFT code, with a search for lower electronic states, 3 runs (2 to 8 atoms): 11 to 47 s each on 8 vCPUs (AMD EPYC, AMD EPYC 9755).", "HSE06-D3(BJ) single point of a molecule in our DFT code, with a search for lower electronic states, 2 runs (2 to 4 atoms): 18 to 27 s each on 8 vCPUs (AMD EPYC).", "ωB97M-V single point of a molecule in our DFT code, with a search for lower electronic states, 2 runs (2 to 4 atoms): 84 to 92 s each on 8 vCPUs (AMD EPYC).", "HSE06-D3(BJ) single point of a molecule in our DFT code, with a search for lower electronic states (8 atoms): 78 s on 16 vCPUs (AMD EPYC 9755).", "ωB97M-V single point of a molecule in our DFT code, with a search for lower electronic states (8 atoms): 395 s on 16 vCPUs (AMD EPYC 9755).", "HSE06-D3(BJ) single point in our DFT code, with a search for lower electronic states (104 atoms): 16 s on one H200.", "r²SCAN+rVV10 single point of the bulk crystal in our DFT code, with a search for lower electronic states (24 atoms): 11 s on 16 vCPUs (AMD EPYC).", "rev-vdW-DF2 single point of the bulk crystal in our DFT code, with a search for lower electronic states (24 atoms): 9 s on 16 vCPUs (AMD EPYC).", "RPBE single point of the bulk crystal in our DFT code, with a search for lower electronic states (24 atoms): 9 s on 16 vCPUs (AMD EPYC).", "HSE06-D3(BJ) single point of the bulk crystal in our DFT code, with a search for lower electronic states (24 atoms): 364 s on 16 vCPUs (AMD EPYC).", "ωB97M-V single point of the bulk crystal in our DFT code, with a search for lower electronic states (24 atoms): 36 s on one H200."]}